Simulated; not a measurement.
{"formula": "C20H20N2O8", "space_group": "P-1", "property": "electric field gradients and quadrupole couplings", "method": {"name": "r²SCAN+rVV10", "program": "dft", "known_error": "In our tests on 74 crystals, 83 quadrupole couplings of various elements lay typically 10% from the measured ones, and within 25% four times in five, though small ones can be far off."}, "notes": ["The gradients are for atoms at rest. Vzz is the tensor's principal value of largest size. A coupling is the size of eQVzz/h, for the isotope's tabulated quadrupole moment Q (Stone, IAEA, INDC(NDS)-0833, 2021). A site's number counts its element's sites in the structure's order.", "Our tests had no ²H, and no ¹⁴N in a molecule. Where water or a CH₃, NH₃ or NH₄ group turns, a measured coupling is an average, and can be far smaller.", "The remaining notes are on the crystal's structure and ground state.", "In a crystal of molecules, the gap in r²SCAN+rVV10 was typically 35 to 45% narrower than by G₀W₀ in our tests."], "caution": "Some of these results are doubtful; see the notes after them.", "values": {"sites": {"C1": {"Vzz_1e21_V_per_m2": -1.31, "asymmetry": 0.66}, "C2": {"Vzz_1e21_V_per_m2": 3.62, "asymmetry": 0.27}, "C3": {"Vzz_1e21_V_per_m2": 3.39, "asymmetry": 0.7}, "C4": {"Vzz_1e21_V_per_m2": 4.37, "asymmetry": 0.09}, "C5": {"Vzz_1e21_V_per_m2": 2.97, "asymmetry": 0.15}, "C6": {"Vzz_1e21_V_per_m2": 3.3, "asymmetry": 0.43}, "C7": {"Vzz_1e21_V_per_m2": 3.31, "asymmetry": 0.51}, "C8": {"Vzz_1e21_V_per_m2": -3.31, "asymmetry": 0.87}, "C9": {"Vzz_1e21_V_per_m2": 3.09, "asymmetry": 0.17}, "C10": {"Vzz_1e21_V_per_m2": -3.41, "asymmetry": 0.87}, "H1": {"Vzz_1e21_V_per_m2": 2.59, "asymmetry": 0.05, "isotope": "2H", "quadrupole_coupling_size_MHz": 0.179, "highest_NQR_line_MHz": 0.137}, "H2": {"Vzz_1e21_V_per_m2": 1.32, "asymmetry": 0.36, "isotope": "2H", "quadrupole_coupling_size_MHz": 0.091, "highest_NQR_line_MHz": 0.077}, "H3": {"Vzz_1e21_V_per_m2": 2.81, "asymmetry": 0.06, "isotope": "2H", "quadrupole_coupling_size_MHz": 0.194, "highest_NQR_line_MHz": 0.148}, "H4": {"Vzz_1e21_V_per_m2": 2.77, "asymmetry": 0.03, "isotope": "2H", "quadrupole_coupling_size_MHz": 0.192, "highest_NQR_line_MHz": 0.145}, "H5": {"Vzz_1e21_V_per_m2": 1.42, "asymmetry": 0.25, "isotope": "2H", "quadrupole_coupling_size_MHz": 0.098, "highest_NQR_line_MHz": 0.08}, "H6": {"Vzz_1e21_V_per_m2": 2.68, "asymmetry": 0.08, "isotope": "2H", "quadrupole_coupling_size_MHz": 0.185, "highest_NQR_line_MHz": 0.143}, "H7": {"Vzz_1e21_V_per_m2": 2.74, "asymmetry": 0.07, "isotope": "2H", "quadrupole_coupling_size_MHz": 0.189, "highest_NQR_line_MHz": 0.145}, "H8": {"Vzz_1e21_V_per_m2": 2.78, "asymmetry": 0.06, "isotope": "2H", "quadrupole_coupling_size_MHz": 0.192, "highest_NQR_line_MHz": 0.147}, "H9": {"Vzz_1e21_V_per_m2": 2.78, "asymmetry": 0.04, "isotope": "2H", "quadrupole_coupling_size_MHz": 0.192, "highest_NQR_line_MHz": 0.146}, "H10": {"Vzz_1e21_V_per_m2": 2.79, "asymmetry": 0.06, "isotope": "2H", "quadrupole_coupling_size_MHz": 0.193, "highest_NQR_line_MHz": 0.147}, "O1": {"Vzz_1e21_V_per_m2": 11.6, "asymmetry": 0.08, "isotope": "17O", "quadrupole_coupling_size_MHz": 7.19, "highest_NQR_line_MHz": 2.15}, "O2": {"Vzz_1e21_V_per_m2": -12.1, "asymmetry": 0.56, "isotope": "17O", "quadrupole_coupling_size_MHz": 7.51, "highest_NQR_line_MHz": 2.13}, "O3": {"Vzz_1e21_V_per_m2": -11.0, "asymmetry": 0.79, "isotope": "17O", "quadrupole_coupling_size_MHz": 6.8, "highest_NQR_line_MHz": 1.86}, "O4": {"Vzz_1e21_V_per_m2": -15.4, "asymmetry": 0.04, "isotope": "17O", "quadrupole_coupling_size_MHz": 9.56, "highest_NQR_line_MHz": 2.87}, "N": {"Vzz_1e21_V_per_m2": -2.51, "asymmetry": 0.91, "Vzz_axis": "towards a neighbouring H", "isotope": "14N", "quadrupole_coupling_size_MHz": 1.24, "highest_NQR_line_MHz": 1.21}}}, "structure": {"cell": {"a": 5.791, "b": 8.864, "c": 9.453, "alpha": 82.89, "beta": 73.85, "gamma": 78.42}, "sites": [["C", "2i", -0.0133, 0.0699, 0.4437], ["C", "2i", 0.0509, 0.3599, 0.1631], ["C", "2i", 0.1805, 0.1344, 0.891], ["C", "2i", 0.2321, 0.8136, 0.4939], ["C", "2i", 0.2443, 0.7358, 0.3714], ["C", "2i", 0.2879, 0.268, 0.0857], ["C", "2i", 0.3392, 0.1758, 0.9747], ["C", "2i", 0.3655, 0.3216, 0.5081], ["C", "2i", 0.4319, 0.7828, 0.5547], ["C", "2i", 0.451, 0.6321, 0.3134], ["H", "2i", -0.03, 0.0323, 0.3418], ["H", "2i", 0.0999, 0.7364, -0.0128], ["H", "2i", 0.0964, 0.7577, 0.3183], ["H", "2i", 0.1516, 0.1211, 0.4176], ["H", "2i", 0.1945, 0.4711, 0.6733], ["H", "2i", 0.2076, 0.3538, 0.4637], ["H", "2i", 0.4268, 0.8407, 0.6502], ["H", "2i", 0.4395, 0.2808, 0.1273], ["H", "2i", 0.4716, 0.8778, 0.066], ["H", "2i", 0.4722, 0.5663, 0.2203], ["O", "2i", 0.055, 0.8114, 0.0728], ["O", "2i", 0.0591, 0.4325, 0.268], ["O", "2i", 0.1433, 0.6366, 0.8749], ["O", "2i", 0.2741, 0.0521, 0.7877], ["N", "2i", 0.3596, 0.3931, 0.6262]], "relaxed_in": "r²SCAN+rVV10", "starting_structure": "a measured one from the Crystallography Open Database"}, "ground_state": {"method": "r²SCAN+rVV10", "program": "dft", "energy_above_hull_meV_per_atom": 203, "magnetic_order": "none"}, "notes_on_the_results": {"notes": ["By Löwdin's projections, N's p orbital along the axis of Vzz holds 1.37 electrons, and the two across it 1.27 each on average. These counts move charge from anions to cations, so they compare only between sites with like neighbours, and to about 0.03 electron. In our tests an imbalance of under 0.2 electron followed the gradient poorly.", "Where the asymmetry is near 1, Vzz's sign and axis say little.", "The remaining notes are on the crystal's structure and ground state.", "Its volume ends 7% smaller and its cell's b ends 6% shorter than in the measured structure from which it began. The calculation leaves out thermal and zero-point expansion."]}, "run_times": {"this_property": ["r²SCAN+rVV10 single point with electric field gradients (50 atoms, 100 k-points): 22 s on 16 vCPUs (AMD EPYC).", "r²SCAN+rVV10 single point (50 atoms, 100 k-points): 29 s on 16 vCPUs (AMD EPYC).", "Together these used 14 vCPU-minutes."]}}